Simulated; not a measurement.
{"formula": "Rb3AgS2", "space_group": "R-3c", "property": "electric field gradients and quadrupole couplings", "method": {"name": "r²SCAN+rVV10", "program": "dft", "known_error": "In our tests on 74 crystals, 83 quadrupole couplings of various elements lay typically 10% from the measured ones, and within 25% four times in five, though small ones can be far off."}, "notes": ["The gradients are for atoms at rest. Vzz is the tensor's principal value of largest size. A coupling is the size of eQVzz/h, for the isotope's tabulated quadrupole moment Q (Stone, IAEA, INDC(NDS)-0833, 2021).", "The remaining notes are on the crystal's structure and ground state.", "r²SCAN+rVV10 puts Cu's and Ag's filled d levels too high, so such a compound's gap is typically 0.6 to 1.1 eV too narrow, and can close."], "caution": "Some of these results are doubtful; see the notes after them.", "values": {"sites": {"Rb": {"Vzz_1e21_V_per_m2": 3.19, "asymmetry": 0.9, "Vzz_axis": "at 55° to its shortest bond (to S)", "isotope": "87Rb", "quadrupole_coupling_size_MHz": 10.3, "highest_NQR_line_MHz": 5.8}, "Ag": {"Vzz_1e21_V_per_m2": -26.1, "asymmetry": 0.0}, "S": {"Vzz_1e21_V_per_m2": 7.37, "asymmetry": 0.0, "isotope": "33S", "quadrupole_coupling_size_MHz": 12.4, "highest_NQR_line_MHz": 6.18}}}, "structure": {"cell": {"a": 8.912, "c": 18.302}, "sites": [["Rb", "18e", 0.2776, 0, 0.25], ["Ag", "6b", 0, 0, 0], ["S", "12c", 0, 0, 0.1277]], "relaxed_in": "r²SCAN+rVV10", "starting_structure": "a guess, made by putting other elements into another crystal's structure, and relaxing or resizing it with learned potentials"}, "ground_state": {"method": "r²SCAN+rVV10", "program": "dft", "energy_above_hull_meV_per_atom": 0, "magnetic_order": "none"}, "notes_on_the_results": {"notes": ["Where the asymmetry is near 1, Vzz's sign and axis say little."]}, "run_times": {"this_property": ["r²SCAN+rVV10 single point with electric field gradients (12 atoms, 98 k-points): 26 s on 4 vCPUs (Intel Xeon)."]}}